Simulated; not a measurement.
{"formula": "Cu3PSe4", "space_group": "I-42m", "property": "point defect", "of": {"defect": "Cu vacancy", "site": ["Cu", "2a", 0, 0, 0]}, "method": {"name": "HSE06 supercell at one k-point, with the atoms held where r²SCAN left them after a search in PBEsol, and corrected for its size", "program": "VASP 6.6.1, with our DFT code for the band gap and the permittivities, and pydefect 0.10.1 for the correction"}, "notes": ["A shallow level's depth isn't the hybrid's own, since the model takes its mass and permittivity from the study in r²SCAN.", "The remaining notes are on the crystal's structure and ground state.", "r²SCAN puts Cu's and Ag's filled d levels too high, so such a compound's gap is typically 0.6 to 1.1 eV too narrow, and can close."], "caution": "Some of these results are doubtful; see the notes after them.", "structure": {"cell": {"a": 5.497, "c": 10.826}, "sites": [["Cu", "2a", 0, 0, 0], ["Cu", "4d", 0, 0.5, 0.25], ["P", "2b", 0, 0, 0.5], ["Se", "8i", 0.239, 0.239, 0.3767]], "relaxed_in": "r²SCAN", "starting_structure": "a calculated one from the Open Quantum Materials Database"}, "values": {"host_band_gap_eV": 0.95, "stable_charges": [0, -1], "transition_levels": [{"charges": "0/-1", "above_valence_band_eV": 0.03, "below_conduction_band_eV": 0.92, "kind": "shallow acceptor"}]}, "ground_state": {"method": "r²SCAN", "program": "our DFT code", "energy_above_hull_meV_per_atom": 0, "magnetic_order": "none"}, "notes_on_the_results": {"notes": ["Charges from +1 to −1 were calculated, in a supercell of 48 atoms whose images lie 10.2 Å apart. There, at one mean-value k-point, away from Γ, VASP relaxed seven defect structures with PBEsol, and then, with r²SCAN, the best at each charge that the defect held. A relaxation stops, often at its first step in the second functional, once it is predicted to gain under 4 meV more in the first or 8 meV in the second, and that gain is counted. One that runs out of steps may have up to 50 meV left. The size correction (after Kumagai and Oba) uses a static permittivity of 14.1 to 14.2 by axis, from our DFT code's perturbation theory with r²SCAN. That functional gives this crystal a direct gap of only 0.28 eV, so the permittivity is a rough one, from a coarse k-mesh that avoids the points of high symmetry. Of two sites it is on the one that is lowest at a charge of −1, by 0.04 eV in PBEsol. Its other charges were started only there, and on another site its levels may differ.", "VASP then ran HSE06 on two of the defect's structures and on the perfect cell, with the atoms held. Those are the states that were stable in r²SCAN or might become so, and the hybrid hasn't tested any other charge. The valence-band top is the perfect cell's highest level, moved by r²SCAN's step from its k-point to the true top, and the gap of 1.0 eV is HSE06's by our DFT code.", "As the Fermi level rises through the gap, the defect's charge goes from 0 to −1. (0/−1) is shallow: no deeper state of its hole was found, and a hydrogen-like model with a calculated band mass of 0.47 free-electron masses binds it by roughly 0.032 eV. No positive state was found to be stable in the gap.", "Counting from the valence-band top, the study from r²SCAN's energies, in the same gap, has (0/−1) shallow, about 0.032 eV from the valence-band top by a hydrogen-like model.", "At a charge of −1, its 4 nearest Se (at first 2.43 Å away) move about 0.05 Å inwards.", "In HSE06 some of the charge is in a band at a charge of 0, so that state is left out.", "These further numbers aren't settled. A state at a charge of 0 isn't counted, since some of the charge is in a band. If it is counted, then by HSE06's own states, at 0 and −1, (0/−1) lies 0.09 eV above the valence-band top. The energy of so spread a hole depends on the cell. At its one k-point, the perfect crystal's highest filled level lies 0.13 eV below the valence-band top, and the hole gains up to 0.13 eV by exchange with itself.", "Another form of this crystal is 4 meV per atom lower, so this one may be unstable to a distortion that this supercell can't hold."], "on_the_method": {"known_error": "This sort of defect wasn't checked systematically, but donors' levels deeper than 0.1 eV were 0.3 eV from measured ones on average, and anion vacancies' 0.5 eV."}}, "run_times": {"this_property": ["Our DFT code, r²SCAN single point (8 atoms, 75 k-points): 7 s on 4 vCPUs (AMD EPYC).", "Our DFT code, HSE06 single point with band energies (8 atoms, 5×5×5 k-mesh, bands at 3 k-points): 78 s on 16 vCPUs (AMD EPYC).", "Our DFT code, HSE06 single point (8 atoms, 5×5×5 k-mesh): 36 s on 16 vCPUs (AMD EPYC).", "Our DFT code, r²SCAN single point with band energies (8 atoms, 147 k-points, bands at 4 k-points): 11 s on 4 vCPUs (AMD EPYC).", "Our DFT code, r²SCAN DFPT permittivity and Born charges with their ground state (8 atoms, 75 k-points): 13 min on 4 vCPUs (AMD EPYC).", "Our DFT code, r²SCAN DFPT Γ-point phonons with their ground state (8 atoms, 75 k-points): 15 min on 16 vCPUs (AMD EPYC).", "pydefect, finite-size charge corrections, 7 runs: 2 s each on 4 vCPUs (Intel Xeon), summing to 14 s.", "Its runs, timed or not, include those on the perfect crystal, and the semilocal search for the defect's structures."]}}